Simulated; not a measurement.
{"formula": "CoCu", "space_group": "P3m1", "property": "orbital make-up of the electronic states", "method": {"name": "r²SCAN, with Löwdin's projections of the states", "program": "our DFT code", "known_error": "In our tests on 61 crystals, our DFT code and VASP agreed within 0.05 eV on a centre and 1 point on a share nine times in ten, but another choice of orbitals often changes a share by 10 to 60% of itself, and typically moves a centre by 0.1 eV, or by 0.3 for an early metal's d and 0.7 for a metal's p."}, "notes": ["Our DFT code projects the states on free atoms' orbitals, made orthogonal by Löwdin's method, and our own script averages over energy, so counts and shares are approximate.", "A shell's centre is the mean energy of the middle 80% of its filled states, over all its element's atoms, and its marks are the means around their 10% and 90% points. Its count includes its share of the bonds, so a formally empty shell has one too.", "Energies are from the Fermi level, and states are counted down to −12 eV. A shell may have gaps between its marks, so its centre is a mean and needn't be a level. Weight in a distant band can pull a mark far out, and the centre too.", "Densities of states are of both spins, and are converged to about 5%, except beside narrow peaks and in dips. Those at the Fermi level are averaged over about 0.1 eV, so beside a steep edge they take in its tail.", "The rest of the states lies in shells that aren't named, such as most elements' outer s, or in no orbital, as between the atoms. Most metals' empty p shells aren't projected on, so their neighbours' counts and shares take in part of that weight.", "The remaining notes are on the crystal's structure and ground state.", "r²SCAN puts the magnetic metals Cr, Fe and Co too low in energy beside many of their compounds, so one that has been made can seem unstable, most of all where that element is among its competing phases.", "r²SCAN can give a metal moments that are too large, or that the real one lacks, and can choose the wrong order."], "caution": "The crystal's structure or ground state is in some doubt; see the notes after the results.", "structure": {"cell": {"a": 2.497, "c": 16.455}, "sites": [["Co", "1a", 0, 0, 0], ["Co", "1a", 0, 0, 0.3641], ["Co", "1b", "1/3", "2/3", 0.1199], ["Co", "1c", "2/3", "1/3", 0.2438], ["Cu", "1a", 0, 0, 0.7452], ["Cu", "1b", "1/3", "2/3", 0.4916], ["Cu", "1b", "1/3", "2/3", 0.872], ["Cu", "1c", "2/3", "1/3", 0.6183]], "relaxed_in": "r²SCAN", "starting_structure": "a calculated one from the Open Quantum Materials Database"}, "values": {"filled_shells": {"Co 3d": {"electrons_per_atom": 7.8, "centre_eV": -2.81, "lower_mark_eV": -5.0, "upper_mark_eV": -0.9}, "Cu 3d": {"electrons_per_atom": 9.8, "centre_eV": -3.08, "lower_mark_eV": -4.7, "upper_mark_eV": -1.8}}, "states_at_the_fermi_level_per_eV_per_atom": 0.51, "mean_states_per_eV_per_atom_in_ranges_from_the_fermi_level": {"−1.5 to 0 eV": 0.78, "−0.3 to 0 eV": 0.56, "0 to 0.3 eV": 0.54, "0 to 1.5 eV": 0.72}, "shares_at_the_fermi_level_percent": {"Co 3d": 61, "Cu 3d": 11, "the rest": 28}, "states_at_the_fermi_level_per_eV_per_atom_of_its_element": {"Co 3d": 0.62, "Cu 3d": 0.11}}, "ground_state": {"method": "r²SCAN", "program": "our DFT code", "energy_above_hull_meV_per_atom": 41, "magnetic_order": "ferromagnetic", "kind_of_order_is_decided_in_this_method": false}, "notes_on_the_results": {"notes": ["Within 1.5 eV of the Fermi level the density of states, per eV and atom and averaged over about 0.1 eV, is highest (1.37) at the lower end of that range. Within 1.5 eV of the Fermi level it is lowest (0.51) at the Fermi level.", "The remaining notes are on the crystal's structure and ground state.", "The magnetic order is undecided, since the lowest states are too close to rank with confidence."]}, "run_times": {"this_property": ["Our DFT code, r²SCAN single point with density of states (8 atoms, 768 k-points, 3,600-point k-mesh for the density of states, spin-polarised): 70 s on 16 vCPUs (AMD EPYC)."]}}